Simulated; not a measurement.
{"formula": "Na3AsS3", "space_group": "P2_13", "property": "point defect", "of": {"defect": "interstitial H"}, "method": {"name": "HSE06 supercell at one k-point, with the atoms held where r²SCAN left them after a search in PBEsol, and corrected for its size", "program": "VASP 6.6.1, with our DFT code for the band gap and the permittivities, and pydefect 0.10.1 for the correction"}, "notes": ["Charges from +1 to −1 were calculated, in a supercell of 56 atoms whose images lie 12.1 Å apart. There, at one mean-value k-point, away from Γ, VASP relaxed ten defect structures with PBEsol, and then, with r²SCAN, the best at each charge that the defect held. A relaxation stops, often at its first step in the second functional, once it is predicted to gain under 4 meV more in the first or 8 meV in the second, and that gain is counted. One that runs out of steps may have up to 50 meV left. The size correction (after Kumagai and Oba) uses a static permittivity of 9.9.", "Only its likeliest places were calculated, so a lower one may have been missed. Only the nearest neighbours are listed, so longer bonds may be left out.", "The remaining notes are on the crystal's structure and ground state.", "The gap in r²SCAN is typically 20 to 30% too narrow, by our tests."], "caution": "Some of these results are doubtful; see the notes after them.", "values": {"host_band_gap_eV": 3.43, "stable_charges": [1, 0, -1], "transition_levels": [{"charges": "+1/0", "above_valence_band_eV": 1.78, "below_conduction_band_eV": 1.65}, {"charges": "0/-1", "above_valence_band_eV": 1.98, "below_conduction_band_eV": 1.45}]}, "structure": {"cell": {"a": 8.533}, "sites": [["Na", "4a", 0.0814, 0.0814, 0.0814], ["Na", "4a", 0.3115, 0.3115, 0.3115], ["Na", "4a", 0.8183, 0.8183, 0.8183], ["As", "4a", 0.5278, 0.5278, 0.5278], ["S", "12b", 0.0016, 0.2245, 0.3948]], "relaxed_in": "r²SCAN", "starting_structure": "a measured one from the Crystallography Open Database"}, "ground_state": {"method": "r²SCAN", "program": "our DFT code", "energy_above_hull_meV_per_atom": 0, "magnetic_order": "none"}, "notes_on_the_results": {"notes": ["VASP then ran HSE06 on three of the defect's structures and on the perfect cell, with the atoms held. Those are the states that were stable in r²SCAN or might become so, and the hybrid hasn't tested any other charge. The valence-band top is the perfect cell's highest level, moved by r²SCAN's step from its k-point to the true top, and the gap of 3.4 eV is HSE06's by our DFT code.", "As the Fermi level rises through the gap, the defect's charge goes from +1 to 0, then −1. (+1/0) lies 1.78 eV above the valence-band top and 1.65 eV below the conduction-band bottom. (0/−1) lies 1.98 eV above the valence-band top and 1.45 eV below the conduction-band bottom.", "Counting from the valence-band top, the study from r²SCAN's energies, in the same gap, has (+1/0) at 1.70 eV; (0/−1) at 1.95 eV.", "At a charge of +1, it has 1 S at 1.34 Å. At a charge of 0, with one unpaired electron and 66% of the atoms' spin on one As, it has 1 S at 1.38 Å. At a charge of −1, it has 1 As at 1.59 Å and 1 Na at 2.20 Å.", "The charge 0 is stable by only 0.10 eV, which is within this method's error, so it may not be stable at all. HSE06 often makes so wide a gap too narrow, by a few tenths of an eV or, in the widest, by over 2 eV, so levels may lie further from one edge or both than is given, and one just inside the true gap may be missed.", "The remaining notes are on the crystal's structure and ground state.", "Learned potentials relaxed some other structures of this formula and put them higher, and DFT didn't calculate them, so one may still be lower."], "on_the_method": {"known_error": "This sort of defect wasn't checked systematically, but donors' levels deeper than 0.1 eV were 0.3 eV from measured ones on average, and anion vacancies' 0.5 eV."}}, "run_times": {"this_property": ["Our DFT code, r²SCAN single point (28 atoms, 3×3×3 k-mesh): 9 s on 4 vCPUs (Intel Xeon 6975P-C).", "Our DFT code, HSE06 single point with band energies (28 atoms, 3×3×3 k-mesh, bands at 2 k-points): 3.1 min on 16 vCPUs (Intel Xeon).", "Our DFT code, r²SCAN single point with band energies (28 atoms, 32 k-points, bands at 4 k-points): 14 s on 4 vCPUs (AMD EPYC).", "Our DFT code, r²SCAN DFPT Γ-point phonons, permittivity and Born charges with their ground state (28 atoms, 32 k-points, further k-points of its own for the field's response): 88 s on 16 vCPUs (AMD EPYC).", "pydefect, finite-size charge corrections, 12 runs: 2 to 4 s each on 4 vCPUs, summing to 34 s.", "Its runs, timed or not, include those on the perfect crystal, and the semilocal search for the defect's structures."]}}